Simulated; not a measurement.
{"formula": "Sr4CaTa3O12", "space_group": "Im-3m", "property": "plasma frequency and Fermi velocity", "method": {"name": "r²SCAN", "program": "The DFT code and BoltzTraP2 26.3.1", "known_error": "In our tests on 28 metals, its plasma frequencies missed the measured ones by 13% in the median and were mostly too high, most of all in the magnets Fe and FeSn, at 1.7 and 2.6 times the measured."}, "notes": ["BoltzTraP2 interpolated the bands from 47 irreducible k-points. The sums over the Fermi surface are at 300 K, without spin–orbit coupling. The plasma frequency is Drude's, unscreened. All electrons are taken to have one mean free path λ, which isn't calculated. Correlations that make electrons heavier are left out."], "caution": "The crystal's structure or ground state is in some doubt; see the notes after the results.", "structure": {"cell": {"a": 8.185}, "sites": [["Sr", "8c", 0.25, 0.25, 0.25], ["Ca", "2a", 0, 0, 0], ["Ta", "6b", 0, 0.5, 0.5], ["O", "12d", 0.25, 0, 0.5], ["O", "12e", 0.266, 0, 0]], "relaxed_in": "r²SCAN", "starting_structure": "a calculated one from the Alexandria database"}, "values": {"plasma_frequency_eV": 2.26, "rms_fermi_velocity_1e5_m_per_s": 3.23, "resistivity_times_mean_free_path_1e-16_ohm_m2": 32.6}, "ground_state": {"method": "r²SCAN", "program": "dft", "energy_above_hull_meV_per_atom": 95, "magnetic_order": "none"}, "notes_on_the_results": {"notes": ["On their own k-mesh, these sums have 0.26 states per eV and atom at the Fermi level.", "The remaining notes are on the crystal's structure and ground state.", "The ground state's Fermi level lies about 0.4 eV above a gap of about 3.7 eV, with 1 electron between them for every 20 atoms. A functional without exact exchange, or a high symmetry, can spread out a carrier that the real crystal traps."]}, "run_times": {"this_property": ["r²SCAN single point with band energies (20 atoms, 6×6×6 k-mesh, bands at 20 k-points): 9 s on 4 vCPUs (AMD EPYC).", "r²SCAN single point with band energies, 2 runs (20 atoms, 6×6×6 k-mesh): 8 s (bands at 47 k-points) and 25 s (bands at 320 k-points) on 16 vCPUs (AMD EPYC).", "BoltzTraP2, band interpolation and Boltzmann transport, 2 runs (20 atoms, 3 bands): 2 s (20 irreducible k-points) and 3 s (47 irreducible k-points) on 4 vCPUs (AMD EPYC).", "Together these used 9.7 vCPU-minutes."]}}